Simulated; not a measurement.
{"formula": "Nb2IrGa", "space_group": "Pmmm", "property": "Mössbauer parameters", "of": {"nucleus": "193Ir"}, "method": {"name": "r²SCAN", "program": "dft", "known_error": "These runs use's own PAW data, which differ from the ground state's."}, "notes": ["Spin–orbit coupling is left out, which can move the gradients at and beside Ir. In our tests it moved some heavy elements' by next to nothing, and Bi's in Bi₂Se₃ by over half."], "structure": {"cell": {"a": 2.855, "b": 4.054, "c": 5.514}, "sites": [["Nb", "2q", 0, 0, 0.2458], ["Ir", "1f", 0.5, 0.5, 0], ["Ga", "1h", 0.5, 0.5, 0.5]], "relaxed_in": "r²SCAN", "starting_structure": "a calculated one from the Alexandria database"}, "values": {"sites": {"Ir": {"isomer_shift_mm_per_s": 0.79, "quadrupole_splitting_mm_per_s": -2.27, "Vzz_1e21_V_per_m2": -14.5, "asymmetry": 0.3, "Vzz_axis": "along b"}}}, "ground_state": {"method": "r²SCAN", "program": "dft", "energy_above_hull_meV_per_atom": 62, "magnetic_order": "none"}, "notes_on_the_results": {"notes": ["The parameters are for atoms at rest. Velocities are for the γ ray of 73 keV. The splitting has the sign of eQVzz, for the ground level's tabulated quadrupole moment Q of +751 mb (Stone, IAEA, INDC(NDS)-0833, 2021).", "By Löwdin's projections in the DFT code, Ir's d orbitals hold 7.89 electrons, and dxy + dx²−y² − (dxz + dyz)/2 − dz² is +0.03, with z along the axis of Vzz. These counts move charge from anions to cations, so they compare only between sites with like neighbours, and to about 0.03 electron. A positive imbalance makes Vzz more positive, but uneven p orbitals, which aren't counted, often outweigh it.", "The isomer shift is against Ir metal, from the density at the nucleus by a straight line that is fitted to the measured shifts of 7 sites. So few sites make the known error itself unsure, and five of them are complex ions, which we calculated in salts of our own choice."]}, "run_times": {"this_property": ["r²SCAN single point with electric field gradients (4 atoms, 15,660 k-points): 4.0 min on 4 vCPUs (Intel Xeon).", "r²SCAN single point with electric field gradients on a coarser k-mesh as a check (4 atoms, 6,160 k-points): 70 s on 4 vCPUs (Intel Xeon).", "r²SCAN single point (4 atoms, 3,240 k-points): 17 s on 4 vCPUs (AMD EPYC).", "Together these used 22 vCPU-minutes."]}}